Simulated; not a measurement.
{"formula": "RuP2", "space_group": "Pnnm", "property": "an insulator's quasiparticle gap, as photoemission measures it", "method": {"name": "G₀W₀, starting from the crystal as relaxed in r²SCAN", "program": "dft", "settings": {"start": "HSE06"}, "as_run": ["G₀W₀ from HSE06, by the DFT code, on the structure that r²SCAN relaxed in the DFT code, with the screening's full dependence on frequency and without spin–orbit coupling or phonons."], "by_quantity": ["band gap, least direct gap: G₀W₀ from HSE06"], "in_general": "One step of many-body perturbation theory corrects a starting functional's band edges for screened exchange and correlation. Excitons, phonons and spin–orbit coupling, which usually lower absorption edges, are left out. Started from r²SCAN it averaged 0.1 eV above 24 simple solids' measured gaps, and started from HSE06 0.3, scattering by 0.2. From r²SCAN, shallow filled d levels left gaps too narrow, by 1.4 eV in CuCl and 0.5 in ZnO, probably partly because our basis is incomplete. The DFT code calculates the quasiparticle levels. Our own scripts extrapolate them in plane waves and k-points, interpolate the corrections onto the crystal's denser bands, and for heavy atoms may estimate spin–orbit coupling from its effect in r²SCAN."}, "notes": ["G₀W₀ from HSE06, by the DFT code, on the structure that r²SCAN relaxed in the DFT code, with the screening's full dependence on frequency and without spin–orbit coupling or phonons."], "caution": "Some of these results are doubtful; see the notes after them.", "values": {"band_gap_by_G₀W₀_from_HSE06_in_eV": 1.12, "least_direct_gap_by_G₀W₀_from_HSE06_in_eV": 1.6, "excess_of_the_least_direct_gap_over_the_band_gap_by_G₀W₀_from_HSE06_in_eV": 0.48}, "structure": {"cell": {"a": 5.116, "b": 5.902, "c": 2.896}, "sites": [["Ru", "2a", 0, 0, 0], ["P", "4g", 0.1628, 0.3736, 0]], "relaxed_in": "r²SCAN", "starting_structure": "a measured one from the Crystallography Open Database"}, "notes_on_the_results": {"notes": ["Band gap by G₀W₀: 1.12 eV, indirect, from a point near k = (0.49, 0.5, 0.14) to a point near k = (0, 0, 0.22). The least direct gap is 1.60 eV, at a point near k = (0, 0.25, 0.22). Here k is in the reciprocal axes of the conventional cell.", "In HSE06, G₀W₀'s two edge states lie 1.03 eV apart. With bare exact exchange in place of HSE06's exchange and correlation they would lie 5.5 eV apart, so screening takes back 4.4 eV. The quasiparticles' weights Z are 0.80 at the top and 0.78 at the bottom.", "Convergence: 128 k-points, with the screening and the empty bands cut off at 100 eV, give an unconverged 1.30 eV. Extrapolating the mesh, from 64 and 128 points, changes that by 0.00 eV. Extrapolating the basis, by runs with harder PAW files and cutoffs of up to 400 eV on a coarser mesh, from r²SCAN, and by a remainder that is fitted to higher cutoffs in small cells, changes it by −0.18 eV. An edge lies between the mesh's points, where the correction is interpolated. The numerical error is about ±0.10 eV, mostly from interpolating between the mesh's k-points.", "Spin–orbit coupling changes r²SCAN's gap by under 0.02 eV."], "on_the_method": {"caveats": ["An edge lies between the mesh's points, where the correction is interpolated. The numerical error is about ±0.10 eV, mostly from interpolating between the mesh's k-points."], "uncertainty_of_the_calculation": {"band gap": "0.1 eV"}}}, "run_times": {"this_calculation": ["G₀W₀@HSE06 quasiparticle energies with their ground state (6 atoms, 64 k-points, 225 bands, 100 eV screening cutoff): 50 s on 4 vCPUs (Intel Xeon).", "G₀W₀@HSE06 quasiparticle energies with their ground state (6 atoms, 128 k-points, 225 bands, 100 eV screening cutoff): 20 s on 16 vCPUs (Intel Xeon).", "G₀W₀@r²SCAN quasiparticle energies with their ground state, 4 runs (6 atoms, 4 k-points): from 6 s (225 bands, 100 eV screening cutoff) to 39 s (1,615 bands, 400 eV screening cutoff) on 4 vCPUs (Intel Xeon), summing to 71 s.", "r²SCAN single point with band energies, 2 runs (6 atoms, 270 k-points): 6 s (bands at 3 k-points) and 8 s (bands at 34 k-points) on 4 vCPUs (Intel Xeon).", "r²SCAN+SOC single point with band energies (6 atoms, 168 k-points, with a search for the band edges over many further k-points): 7 s on 16 vCPUs (Intel Xeon).", "Together these used 16 vCPU-minutes."]}}